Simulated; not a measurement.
{"formula": "Ba2NH", "space_group": "R-3m", "property": "point defect", "of": {"defect": "K on Ba's site"}, "method": {"name": "DD-RSH-CAM supercell at one k-point, with the atoms held where r²SCAN left them after a search in PBEsol, and corrected for its size", "program": "VASP 6.6.1, with our DFT code for the band gap and the permittivities, and pydefect 0.10.1 for the correction", "known_error": "Four deep acceptors' levels were 0.4 to 1.2 eV deeper than measured."}, "notes": ["Charges from +3 to −1 were calculated, in a supercell of 48 atoms whose images lie 10.8 Å apart. There, at one mean-value k-point, away from Γ, VASP relaxed 20 defect structures with PBEsol, and then, with r²SCAN, the best at each charge that the defect held. A relaxation stops, often at its first step in the second functional, once it is predicted to gain under 4 meV more in the first or 8 meV in the second, and that gain is counted. One that runs out of steps may have up to 50 meV left. The size correction (after Kumagai and Oba) uses a static permittivity of 15 to 105 by axis.", "Each charge's spin was chosen at a k-point that splits degenerate levels, and in PBEsol unless another came close there, so a higher one may be the true one. Only the nearest neighbours are listed, so longer bonds may be left out.", "The remaining notes are on the crystal's structure and ground state.", "A real form can lie above another if it is made at high pressure or temperature. DFT can also misrank two forms, as r²SCAN puts rutile above anatase, and hcp Co above bcc.", "The gap in r²SCAN is typically 20 to 30% too narrow, by our tests."], "caution": "Some of these results are doubtful; see the notes after them.", "structure": {"cell": {"a": 4.008, "c": 20.714}, "sites": [["Ba", "6c", 0, 0, 0.2609], ["N", "3a", 0, 0, 0], ["H", "3b", 0, 0, 0.5]], "relaxed_in": "r²SCAN", "starting_structure": "a measured one from the Crystallography Open Database"}, "values": {"host_band_gap_eV": 2.41, "stable_charges": [3, 2, -1], "further_charges_may_be_stable": true, "transition_levels": [{"charges": "+3/+2", "above_valence_band_eV": 0.74, "below_conduction_band_eV": 1.68}, {"charges": "+2/-1", "above_valence_band_eV": 1.56, "below_conduction_band_eV": 0.85}]}, "ground_state": {"method": "r²SCAN", "program": "our DFT code", "energy_above_hull_meV_per_atom": 13, "magnetic_order": "none"}, "notes_on_the_results": {"notes": ["VASP then ran DD-RSH-CAM on five of the defect's structures and on the perfect cell, with the atoms held. Those are the states that were stable in r²SCAN or might become so, and the hybrid hasn't tested any other charge. The valence-band top is the perfect cell's highest level, moved by r²SCAN's step from its k-point to the true top, and the gap of 2.4 eV is DD-RSH-CAM's by our DFT code. DD-RSH-CAM's share of exact exchange falls from 100% at short range to 17% at long range, which is the inverse of the crystal's electronic permittivity, and is half way between at 0.4 Å.", "As the Fermi level rises through the gap, the defect's charge goes from +3 to +2, then −1. (+3/+2) lies 0.74 eV above the valence-band top and 1.68 eV below the conduction-band bottom. (+2/−1) lies 1.56 eV above the valence-band top and 0.85 eV below the conduction-band bottom. It takes more than one electron at once (negative U), and there the charge +1 lies 0.07 eV higher and 0 lies 0.24 eV higher.", "Counting from the valence-band top, the study from r²SCAN's energies, in HSE06's gap of 2.0 eV, has (+3/+2) at 0.47 eV; (+2/−1) at 1.04 eV. That puts (+3/+2) 1.51 eV and (+2/−1) 0.94 eV below HSE06's conduction-band bottom.", "At a charge of −1, it has 3 H at 2.90 Å and 3 N at 3.10 Å, where Ba had 3 N at 2.76 Å and 3 H at 3.03 Å. At a charge of +2, with one unpaired electron and 74% of the atoms' spin on two N, it has 1 N at 2.58 Å and 3 H at 2.67 to 2.94 Å, where Ba had 3 N at 2.76 Å and 3 H at 3.03 Å (of which 2 N are now 3.21 to 3.81 Å away), and lies 0.6 Å off the site, and one N atom has moved 3.5 Å off its site, and two N have formed a bond of 1.24 Å. At a charge of +3, with two unpaired electrons and 82% of the atoms' spin on two N, it has 3 N at 2.65 to 3.22 Å and 3 H at 2.67 to 2.87 Å, where Ba had 3 N at 2.76 Å and 3 H at 3.03 Å, and lies 0.7 Å off the site, and one N atom has moved 2.7 Å off its site, and two N have formed a bond of 1.25 Å.", "In r²SCAN another spin lay about as low at a charge of +3. The hybrid wasn't run with that spin, so such a charge may be more stable than it seems here.", "The remaining notes are on the crystal's structure and ground state.", "The crystal lies 13 meV per atom above another structure of this formula, one from OQMD in space group P-3m1."]}, "run_times": {"this_property": ["Our DFT code, r²SCAN DFPT permittivity and Born charges with their ground state (4 atoms, 196 k-points, further k-points of its own for the field's response): 17 s on 4 vCPUs (AMD EPYC).", "Our DFT code, RPA@r²SCAN dielectric matrix at one q-point with its ground state (4 atoms, 4 k-points, 862 empty bands, 150 eV screening cutoff): 9 s on 4 vCPUs (Intel Xeon).", "Our DFT code, DD-RSH-CAM single point (4 atoms, 196 k-points): 27 s on 16 vCPUs (Intel Xeon).", "Our DFT code, DD-RSH-CAM's screened stand-in single point with band energies (4 atoms, 196 k-points, bands at 5 k-points): 40 s on 16 vCPUs (Intel Xeon).", "Our DFT code, r²SCAN single point, 2 runs (4 atoms): 6 s (108 k-points) and 7 s (400 k-points) on 4 vCPUs (AMD EPYC).", "Our DFT code, HSE06 single point with band energies (4 atoms, 196 k-points, bands at 5 k-points): 43 s on 16 vCPUs (AMD EPYC).", "Our DFT code, r²SCAN single point with band energies (4 atoms, 196 k-points, bands at 4 k-points): 6 s on 4 vCPUs (AMD EPYC).", "Our DFT code, r²SCAN DFPT Γ-point phonons, permittivity and Born charges with their ground state (4 atoms, 196 k-points, further k-points of its own for the field's response): 27 s on 4 vCPUs (AMD EPYC).", "Our DFT code, r²SCAN DFPT Γ-point phonons with their ground state (4 atoms, 784 k-points): 12 s on 16 vCPUs (AMD EPYC).", "pydefect, finite-size charge corrections, 26 runs: 2 to 3 s each on 4 vCPUs (AMD EPYC), summing to 59 s.", "Its runs, timed or not, include those on the perfect crystal, and the semilocal search for the defect's structures."]}}